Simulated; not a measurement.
{"formula": "ScHf2Pt2", "space_group": "P4/mbm", "property": "electric field gradients and quadrupole couplings", "method": {"name": "r²SCAN", "program": "dft", "known_error": "These runs use's own PAW data, which differ from the ground state's."}, "notes": ["The gradients are for atoms at rest. Vzz is the tensor's principal value of largest size. A coupling is the size of eQVzz/h, for the isotope's tabulated quadrupole moment Q (Stone, IAEA, INDC(NDS)-0833, 2021).", "Spin–orbit coupling is left out, which can move the gradients at and beside Hf and Pt. In our tests it moved some heavy elements' by next to nothing, and Bi's in Bi₂Se₃ by over half.", "We haven't compared a gradient at Pt with measurement, so the known error doesn't cover it."], "caution": "Some of these results are doubtful; see the notes after them.", "structure": {"cell": {"a": 7.583, "c": 3.389}, "sites": [["Sc", "2a", 0, 0, 0], ["Hf", "4h", 0.1651, 0.6651, 0.5], ["Pt", "4g", 0.3662, 0.8662, 0]], "relaxed_in": "r²SCAN", "starting_structure": "a calculated one from the Alexandria database"}, "values": {"sites": {"Sc": {"Vzz_1e21_V_per_m2": 5.39, "asymmetry": 0.0, "isotope": "45Sc", "quadrupole_coupling_size_MHz": 28.7, "highest_NQR_line_MHz": 6.15}, "Hf": {"Vzz_1e21_V_per_m2": 16.5, "asymmetry": 0.34, "isotope": "177Hf", "quadrupole_coupling_size_MHz": 1347, "highest_NQR_line_MHz": 285}, "Pt": {"Vzz_1e21_V_per_m2": 35.5, "asymmetry": 0.18, "Vzz_axis": "along c"}}}, "ground_state": {"method": "r²SCAN", "program": "dft", "energy_above_hull_meV_per_atom": 105, "magnetic_order": "none"}, "notes_on_the_results": {"notes": ["By Löwdin's projections in the DFT code, Pt's d orbitals hold 8.89 electrons, and dxy + dx²−y² − (dxz + dyz)/2 − dz² is −0.04, with z along the axis of Vzz. These counts move charge from anions to cations, so they compare only between sites with like neighbours, and to about 0.03 electron. A positive imbalance makes Vzz more positive, but uneven p orbitals, which aren't counted, often outweigh it.", "The gradient at Pt is what is left of large parts that cancel.", "At Sc and Hf, a coarser mesh of k-points may change the gradient by up to a quarter, or by 0.04 × 10²¹ V/m² where it is small."]}, "run_times": {"this_property": ["r²SCAN single point with electric field gradients (10 atoms, 2,106 k-points): 45 s on 4 vCPUs (AMD EPYC).", "r²SCAN single point with electric field gradients on a coarser k-mesh as a check (10 atoms, 980 k-points): 88 s on 4 vCPUs (Intel Xeon).", "r²SCAN single point (10 atoms, 450 k-points): 2.0 min on 4 vCPUs (Intel Xeon).", "Together these used 17 vCPU-minutes."]}}